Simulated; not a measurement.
{"subject": "A step of wet etching: the Si–O bond of Si(CH₃)₃–OSiH₃, attacked in water by NH₂O⁻, with 3 further water molecules", "context": "The cluster is a free molecule that stands for one site of a low-k organosilicate, with no lattice to hold it. The etchant is met in alkalis with hydroxylamine. Clusters and etchants are crossed systematically, so this needn't be a workable etch, and one step's rate isn't a film's etch rate.", "cluster_smiles": "C[Si:1](C)(C)[O:2][SiH3]", "etchant_smiles": "[O-:3]N", "numbered_atoms": "1 is the centre, 2 leaves it, and 3 or an atom like it attacks. Protons on N, O, S and halogens are free to move, so the names are of the starting forms.", "total_charge": -1, "method": {"search": "A learned potential (OrbMol-v2), with a correction for the solvent that we fitted to DFT, searched at random for the complexes, intermediates and saddles, with protons passing directly or by way of the other molecules. It kept only paths on which the named etchant breaks the named bond, though a water may bind the centre too, and which leave the cluster's other bonds whole. So an attack by another of the molecules, on another bond or on a capping group may be faster. Most of that search ran on a quicker network that we taught to copy the potential, which then refined the lowest. All structures are closed shells, so no path by way of radicals, or of the solid's own electrons and holes, was searched.", "structures_and_vibrations": "B3LYP-D4 in PySCF, in a C-PCM continuum of water with SMD's radii (but at least 2 Å for metals), then converged the lowest candidates, followed each saddle downhill to both its ends by relaxations in short steps, and gave the vibrations, by differences of its forces. Its basis is def2-SVP on H to F, and def2-TZVP on heavier atoms without the main groups' f functions, with diffuse functions on N, chalcogens and halogens. Every structure, vibration and energy here is from DFT or beyond. ", "energies": "Final energies are single points by PySCF, in the def2-TZVPD basis with density fitting, in SMD's continuum of water at 25 °C, with SMD18's radii for Br and I and at least 2 Å for each metal. Elements past Kr have def2's scalar-relativistic core potentials, and there is no other relativity, no spin–orbit coupling and no counterpoise correction. The second continuum is C-PCM, with 1.2 times the van der Waals radii (1.32 Å for H, and at least 2.4 Å for metals) and no surface tensions. The values in a vacuum are on the same structures. There most ions with two or more negative charges don't bind their last electrons, which only the basis holds in. CCSD(T) is a composite estimate of its basis limit in a vacuum, with ωB97M-V's solvation energy added: Hartree–Fock in quadruple zeta, MP2's correlation extrapolated from triple and quadruple zeta (both by PySCF), and Psi4's DLPNO-CCSD(T) less its local MP2 in triple zeta, with its normal cut-offs, but for a tight one on pairs and looser ones on triples. The bases are jun-cc-pV(n+d)Z for H, B to F and Al to Cl, cc-pwCVnZ for the d block, and aug-cc-pwCVnZ less its highest diffuse shell for the heavier p block, with core potentials from Cu on. The d block's outer cores and the heavier p block's d shells are correlated, and other cores are frozen. On 14 small reactions of ours, the local approximation was 0.014 eV (0.6% of their mean size) from canonical CCSD(T) on average, and at most 0.04 eV (3%), and bound every complex a little too weakly.", "charges_and_bond_orders": "Charges, Wiberg's bond orders (both in intrinsic atomic orbitals) and frontier levels are ωB97M-V's in SMD. Atoms are numbered by their lines in that point's own structure, and angles are in degrees.", "free_energies": "A free energy adds to each method's energy the zero-point and thermal terms of a rigid rotor and harmonic oscillator, with Grimme's free-rotor entropy for soft modes, at 1 mol/L. Each state is the lowest arrangement that was found for it, with no symmetry number or entropy of conformers, so values are for one bond. Changes of conformer and of hydrogen bonds, the moves of protons away from an intermediate's centre or within the reactants' and products' complexes, and a metal's uptake of water are all taken to be fast.", "barriers_and_rates": "The barrier is the largest rise in free energy along the path, from the separate reactants, their complex, or any intermediate that is reached before that rise's top. B3LYP-D4, with estimated thermal terms, judges which minima off the path are so reached. But where such a minimum seemed deep enough to raise the barrier, and its way in lay within about 30 kJ/mol of that top, ωB97M-V at 25 °C settles it for all methods. Every method's barrier is along the path that is lowest by ωB97M-V, which needn't be its own lowest. Rates are Eyring's, with no tunnelling or recrossing. The continuum is that of pure water at 25 °C at every temperature, which is a rough stand-in for a hot or concentrated bath, and its own entropy is counted in the energy. Bringing molecules together costs a gas's entropy here, so a barrier from the separate reactants probably grows too fast with temperature, by roughly 15 kJ/mol in 100 K, and these rates give no reliable activation energy."}, "known_errors": "These calculations missed their check against measurements, in every method. On 31 measured rates of molecules in water, ωB97M-V's barriers are 13 kJ/mol (17%) off on average, which is over a hundredfold in rate. It orders 49 of 53 clearly different pairs of molecules' rates rightly, but its differences are about as far off as the measured ones are large. Against 19 etch rates of Si, Ge and their compounds, each taken as one site's barrier, it's 27 kJ/mol (30%) off, and orders only 16 of 21 clear pairs rightly, so it doesn't predict selectivities. Its 22 activation energies are 30 kJ/mol (51%) too low on average. No molecule tested an oxidation, fluoride's attack on Si, or any bond of Si or Ge but Si–O, and nothing tested HfO₂, ZrO₂, a low-k film or any III–V compound but AlN. For Si–O bonds, ωB97M-V's barriers are 13 kJ/mol (19%) too high on average for four methylsiloxanes with H₃O⁺ and OH⁻, but 30 (30%) too low against six etch rates of silica. In our own tests, three new searches in place of the one, with an earlier and less thorough way of following them up, moved 102 barriers by 4 kJ/mol (6%) on average, 13 of them by over 10, and by at most 26. Converging and vibrating the structures again in a triple-zeta basis on every atom moved 21 smaller cases' barriers by 1.2 kJ/mol (1.4%) on average, and by at most 4. The forces leave out the grid's response. Adding it, on a finer grid, moved 34 structures' free energies by 0.3 kJ/mol on average (0.4% of a typical barrier), and by at most 3.", "separate_reactants": {"about": "The zero of every level is the cluster alone at 1 mol/L, and the etchant together with its waters at 1 mol/L, each in the continuum. The etchant's waters are arranged as in a further search, for forms with fewer hydrogen bonds, whose softer vibrations lower the free energy. ", "cluster": {"centre": "Si2", "centre's_charge": 1.59, "centre's_neighbours": [{"atoms": "Si2–O5", "group": "O(Si), which leaves", "length_ang": 1.673, "bond_order": 0.7, "charge": -1.01, "hydrogen_bonds_accepted": 0}, {"atoms": "Si2–C1", "group": "CH₃", "length_ang": 1.865, "bond_order": 0.82, "charge": -0.92, "angle_from_the_leaving_atom": 108}, {"atoms": "Si2–C3", "group": "CH₃", "length_ang": 1.862, "bond_order": 0.84, "charge": -0.91, "angle_from_the_leaving_atom": 107}, {"atoms": "Si2–C4", "group": "CH₃", "length_ang": 1.865, "bond_order": 0.82, "charge": -0.92, "angle_from_the_leaving_atom": 108}], "highest_filled_eV": -10.222, "lowest_empty_eV": 1.002}, "etchant_with_its_waters": {"molecules": "H₂NO⁻ + 3 H₂O", "highest_filled_eV": -8.154, "imaginary_modes_counted_as_real_per_cm": ["20i"]}}, "mechanism": "associative: the centre takes a new group, and the bond breaks afterwards", "lowest_path_found": [{"point": "the reactants' complex", "molecules": "Si₂C₃H₁₂O + H₃NO + OH⁻ + 2 H₂O", "free_energy_at_25_C_kJ_per_mol": {"ωB97M-V": 39.4, "PBE0-D3(BJ)": 38.4, "r²SCAN-D4": 37.1, "LC-ωPBE-D3(BJ)": 41.1, "ωB97M-V in C-PCM": 48.4}, "energy_without_thermal_terms_by_ωB97M-V_kJ_per_mol": -32.0, "centre": "Si2", "centre's_charge": 1.58, "centre's_neighbours": [{"atoms": "Si2–O5", "group": "O(Si), which leaves", "length_ang": 1.683, "bond_order": 0.69, "charge": -0.99, "hydrogen_bonds_accepted": 1}, {"atoms": "Si2–C1", "group": "CH₃", "length_ang": 1.86, "bond_order": 0.84, "charge": -0.91, "angle_from_the_leaving_atom": 107}, {"atoms": "Si2–C3", "group": "CH₃", "length_ang": 1.865, "bond_order": 0.83, "charge": -0.91, "angle_from_the_leaving_atom": 108}, {"atoms": "Si2–C4", "group": "CH₃", "length_ang": 1.863, "bond_order": 0.83, "charge": -0.91, "angle_from_the_leaving_atom": 108}]}, {"point": "saddle 1", "what": "Between the two ends of its descents, Si2–O7 forms.", "unstable_mode_per_cm": "74i", "that_mode_mostly_changes": ["Si2–O7"], "free_energy_at_25_C_kJ_per_mol": {"ωB97M-V": 53.6, "PBE0-D3(BJ)": 59.5, "r²SCAN-D4": 54.2, "LC-ωPBE-D3(BJ)": 61.5, "ωB97M-V in C-PCM": 58.6}, "energy_without_thermal_terms_by_ωB97M-V_kJ_per_mol": -12.5, "centre": "Si2", "centre's_charge": 1.53, "centre's_neighbours": [{"atoms": "Si2–O5", "group": "O(Si), which leaves", "length_ang": 1.745, "bond_order": 0.59, "charge": -1.03, "hydrogen_bonds_accepted": 0}, {"atoms": "Si2–C1", "group": "CH₃", "length_ang": 1.876, "bond_order": 0.84, "charge": -0.88, "angle_from_the_leaving_atom": 99}, {"atoms": "Si2–C3", "group": "CH₃", "length_ang": 1.878, "bond_order": 0.83, "charge": -0.89, "angle_from_the_leaving_atom": 98}, {"atoms": "Si2–C4", "group": "CH₃", "length_ang": 1.879, "bond_order": 0.83, "charge": -0.88, "angle_from_the_leaving_atom": 97}, {"atoms": "Si2–O7", "group": "O(N)", "length_ang": 2.429, "bond_order": 0.17, "charge": -0.62, "hydrogen_bonds_accepted": 2, "angle_from_the_leaving_atom": 178}], "other_imaginary_modes_counted_as_real_per_cm": ["12i"]}, {"point": "intermediate 1", "what": "an adduct", "molecules": "Si₂C₃H₁₄NO₂⁻ + 3 H₂O", "free_energy_at_25_C_kJ_per_mol": {"ωB97M-V": 46.8, "PBE0-D3(BJ)": 55.9, "r²SCAN-D4": 50.7, "LC-ωPBE-D3(BJ)": 56.4, "ωB97M-V in C-PCM": 52.6}, "energy_without_thermal_terms_by_ωB97M-V_kJ_per_mol": -26.2, "centre": "Si2", "centre's_charge": 1.51, "centre's_neighbours": [{"atoms": "Si2–O5", "group": "O(Si), which leaves", "length_ang": 1.833, "bond_order": 0.48, "charge": -1.05, "hydrogen_bonds_accepted": 0}, {"atoms": "Si2–C1", "group": "CH₃", "length_ang": 1.894, "bond_order": 0.82, "charge": -0.88, "angle_from_the_leaving_atom": 90}, {"atoms": "Si2–C3", "group": "CH₃", "length_ang": 1.892, "bond_order": 0.81, "charge": -0.88, "angle_from_the_leaving_atom": 92}, {"atoms": "Si2–C4", "group": "CH₃", "length_ang": 1.896, "bond_order": 0.81, "charge": -0.88, "angle_from_the_leaving_atom": 92}, {"atoms": "Si2–O7", "group": "O(N)", "length_ang": 1.999, "bond_order": 0.36, "charge": -0.59, "hydrogen_bonds_accepted": 2, "angle_from_the_leaving_atom": 177}]}, {"point": "saddle 2", "what": "Between the two ends of its descents, Si2–O5 breaks.", "unstable_mode_per_cm": "89i", "that_mode_mostly_changes": ["Si2–O5"], "free_energy_at_25_C_kJ_per_mol": {"ωB97M-V": 61.9, "PBE0-D3(BJ)": 71.3, "r²SCAN-D4": 66.3, "LC-ωPBE-D3(BJ)": 72.5, "ωB97M-V in C-PCM": 63.7}, "energy_without_thermal_terms_by_ωB97M-V_kJ_per_mol": -14.6, "centre": "Si2", "centre's_charge": 1.52, "centre's_neighbours": [{"atoms": "Si2–O5", "group": "O(Si), which leaves", "length_ang": 2.332, "bond_order": 0.2, "charge": -1.05, "hydrogen_bonds_accepted": 1}, {"atoms": "Si2–C1", "group": "CH₃", "length_ang": 1.881, "bond_order": 0.83, "charge": -0.89, "angle_from_the_leaving_atom": 82}, {"atoms": "Si2–C3", "group": "CH₃", "length_ang": 1.882, "bond_order": 0.84, "charge": -0.88, "angle_from_the_leaving_atom": 84}, {"atoms": "Si2–C4", "group": "CH₃", "length_ang": 1.882, "bond_order": 0.83, "charge": -0.88, "angle_from_the_leaving_atom": 82}, {"atoms": "Si2–O7", "group": "O(N)", "length_ang": 1.781, "bond_order": 0.56, "charge": -0.68, "hydrogen_bonds_accepted": 0, "angle_from_the_leaving_atom": 176}]}, {"point": "the products' complex", "molecules": "SiC₃H₁₁NO + SiH₃O⁻ + 3 H₂O", "free_energy_at_25_C_kJ_per_mol": {"ωB97M-V": 14.9, "PBE0-D3(BJ)": 18.2, "r²SCAN-D4": 14.9, "LC-ωPBE-D3(BJ)": 21.5, "ωB97M-V in C-PCM": 20.1}, "energy_without_thermal_terms_by_ωB97M-V_kJ_per_mol": -50.0, "centre": "Si2", "centre's_charge": 1.58, "centre's_neighbours": [{"atoms": "Si2–O5", "group": "O(Si), which leaves", "length_ang": 4.99, "bond_order": 0, "charge": -1.05, "hydrogen_bonds_accepted": 3}, {"atoms": "Si2–C1", "group": "CH₃", "length_ang": 1.861, "bond_order": 0.84, "charge": -0.91}, {"atoms": "Si2–C3", "group": "CH₃", "length_ang": 1.86, "bond_order": 0.85, "charge": -0.9}, {"atoms": "Si2–C4", "group": "CH₃", "length_ang": 1.861, "bond_order": 0.84, "charge": -0.91}, {"atoms": "Si2–O7", "group": "O(N)", "length_ang": 1.708, "bond_order": 0.65, "charge": -0.61, "hydrogen_bonds_accepted": 2}], "imaginary_modes_counted_as_real_per_cm": ["10i"]}], "barrier": {"at_25_C_kJ_per_mol": {"ωB97M-V": 61.9, "PBE0-D3(BJ)": 71.3, "r²SCAN-D4": 66.3, "LC-ωPBE-D3(BJ)": 72.5, "ωB97M-V in C-PCM": 63.7}, "range_over_the_methods_kJ_per_mol": 10.6, "that_range_as_percent_of_ωB97M-V's_barrier": 17, "by_ωB97M-V_it_runs": "from the separate reactants to saddle 2", "its_parts_by_ωB97M-V_kJ_per_mol": {"energy_in_a_vacuum": -58.3, "the_continuum": 43.7, "zero_point_energy": 15.9, "thermal_enthalpy": -4.5, "minus_T_times_entropy": 65.1}, "the_same_rise_by_the_structures'_B3LYP-D4_kJ_per_mol": 78.3}, "rates": [{"celsius": 25, "barrier_by_ωB97M-V_kJ_per_mol": 61.9, "log10_of_the_rate_per_second_with_1_mol_per_L_of_etchant": {"ωB97M-V": 1.9, "PBE0-D3(BJ)": 0.3, "r²SCAN-D4": 1.2, "LC-ωPBE-D3(BJ)": 0.1, "ωB97M-V in C-PCM": 1.6}, "log10_of_the_dilute_rate_constant_from_the_separate_reactants_by_ωB97M-V_L_per_mol_s": 1.9}, {"celsius": 80, "barrier_by_ωB97M-V_kJ_per_mol": 73.2, "log10_of_the_rate_per_second_with_1_mol_per_L_of_etchant": {"ωB97M-V": 2.0, "PBE0-D3(BJ)": 0.6, "r²SCAN-D4": 1.4, "LC-ωPBE-D3(BJ)": 0.5, "ωB97M-V in C-PCM": 1.8}}], "net_reaction": {"about": "That bond's reaction with the neutral reagent, between separate molecules in the continuum with no explicit water, each at 1 mol/L but for water, which is pure. Against eight measured equilibria, ωB97M-V's net reactions are 28 kJ/mol (109%) too favourable for the four in which HF replaces a borate's OH, and 6 (47%) off on average for the rest.", "smiles": "C[Si](C)(C)O[SiH3] + NO >> C[Si](C)(C)ON + O[SiH3]", "free_energy_at_25_C_kJ_per_mol": {"ωB97M-V": 17.8, "PBE0-D3(BJ)": 20.3, "r²SCAN-D4": 17.5, "LC-ωPBE-D3(BJ)": 21.6, "CCSD(T)": 18.7, "ωB97M-V in C-PCM": 21.3}, "energy_without_thermal_terms_by_ωB97M-V_kJ_per_mol": 20.5}, "starts_in_the_search": 10221, "series": ["Si–OSiH₃, with OH or CH₃ on the centre, in which what changes is the number of CH₃ groups on the centre", "Si–OSiH₃, with F or CH₃ on the centre, in which what changes is the number of CH₃ groups on the centre", "Si–OSiH₃, with OSiH₃ or CH₃ on the centre, in which what changes is the number of CH₃ groups on the centre", "Si(CH₃)₂R–OSiH₃, in which what changes is the group R on the centre", "Si(CH₃)₃–OSiH₃ with each etchant"], "structures_ang": {"the separate cluster": ["C 0.764 1.252 1.228", "Si 0.421 -0.185 0.090", "C 1.201 -1.754 0.718", "C 0.972 0.202 -1.650", "O -1.230 -0.450 0.065", "Si -2.669 0.259 -0.264", "H 1.847 1.455 1.278", "H 0.409 1.042 2.251", "H 0.264 2.168 0.873", "H 2.298 -1.651 0.758", "H 0.963 -2.605 0.058", "H 0.844 -1.995 1.733", "H 0.472 1.108 -2.032", "H 0.740 -0.631 -2.334", "H 2.061 0.376 -1.682", "H -2.909 1.408 0.646", "H -3.740 -0.747 -0.069", "H -2.708 0.747 -1.667"], "the reactants' complex": ["C 1.525 2.229 -0.682", "Si -0.228 1.784 -0.249", "C -1.133 3.232 0.502", "C -1.154 1.120 -1.723", "O -0.146 0.569 0.913", "Si -1.137 -0.099 2.047", "O -0.885 -3.316 0.116", "N -0.821 -2.518 -1.065", "O 1.420 -3.275 1.179", "O 1.707 -1.566 -1.848", "O 2.363 -0.901 0.824", "H 1.535 3.061 -1.406", "H 2.086 2.549 0.211", "H 2.054 1.376 -1.137", "H -0.615 3.605 1.401", "H -1.195 4.060 -0.225", "H -2.162 2.957 0.787", "H -2.159 0.770 -1.434", "H -1.274 1.908 -2.486", "H -0.613 0.278 -2.183", "H -1.611 0.944 2.991", "H -2.317 -0.726 1.401", "H -0.366 -1.121 2.788", "H -1.464 -1.733 -0.924", "H -1.241 -3.082 -1.810", "H 1.292 -3.473 2.117", "H 0.067 -3.286 0.541", "H 0.812 -1.919 -1.589", "H 2.075 -1.266 -0.988", "H 1.998 -1.841 1.024", "H 1.585 -0.320 0.907"], "saddle 1": ["C -0.674 0.366 2.182", "Si 0.650 -0.114 0.942", "C 1.397 1.237 -0.129", "C 0.636 -1.863 0.254", "O 1.983 -0.320 2.049", "Si 3.605 -0.390 2.009", "O -1.190 0.246 -0.602", "N -2.370 -0.544 -0.478", "O -3.214 -0.441 -3.073", "O -2.011 2.700 -0.499", "O -0.327 -0.105 -3.011", "H -1.009 1.401 2.009", "H -1.560 -0.283 2.105", "H -0.292 0.296 3.213", "H 1.724 2.070 0.517", "H 2.298 0.849 -0.636", "H 0.723 1.638 -0.896", "H 1.627 -2.077 -0.180", "H 0.488 -2.581 1.079", "H -0.119 -2.060 -0.518", "H 4.102 -1.035 3.254", "H 4.217 0.965 1.921", "H 4.107 -1.179 0.848", "H -2.904 -0.174 0.317", "H -2.079 -1.483 -0.181", "H -3.050 -0.510 -2.081", "H -2.301 -0.338 -3.403", "H -2.296 2.916 -1.398", "H -1.675 1.739 -0.557", "H 0.150 -0.947 -3.016", "H -0.636 0.018 -2.041"], "intermediate 1": ["C -0.709 0.116 2.163", "Si 0.483 -0.272 0.743", "C 1.510 1.117 -0.028", "C 0.563 -2.012 -0.006", "O 1.798 -0.662 1.959", "Si 3.242 -1.382 1.951", "O -0.922 0.244 -0.583", "N -2.161 -0.455 -0.590", "O -3.507 1.233 -2.307", "O -1.589 2.810 -0.769", "O -0.156 0.139 -3.128", "H -0.213 0.833 2.839", "H -1.676 0.551 1.873", "H -0.904 -0.791 2.760", "H 2.482 0.715 -0.359", "H 1.042 1.625 -0.882", "H 1.729 1.873 0.745", "H 1.578 -2.171 -0.410", "H 0.413 -2.776 0.775", "H -0.141 -2.219 -0.826", "H 4.095 -0.849 3.053", "H 3.996 -1.179 0.678", "H 3.149 -2.859 2.154", "H -2.524 -0.453 0.370", "H -1.960 -1.439 -0.804", "H -2.999 2.013 -2.014", "H -3.121 0.517 -1.724", "H -0.843 3.261 -1.190", "H -1.286 1.858 -0.669", "H -0.947 0.422 -3.610", "H -0.423 0.190 -2.164"], "saddle 2": ["C 1.590 0.303 -0.670", "Si 0.270 0.868 0.545", "C 0.825 1.358 2.276", "C -1.501 0.285 0.284", "O 0.531 -1.307 1.345", "Si 0.177 -1.861 2.810", "O 0.096 2.565 0.036", "N -0.332 2.742 -1.317", "O -1.020 -1.993 -2.847", "O 0.166 -3.009 -0.567", "O -0.713 0.764 -3.207", "H 2.494 -0.009 -0.123", "H 1.252 -0.561 -1.262", "H 1.873 1.106 -1.368", "H 1.759 0.846 2.551", "H 0.065 1.086 3.027", "H 0.991 2.444 2.350", "H -2.127 1.065 -0.176", "H -1.951 0.013 1.252", "H -1.539 -0.609 -0.354", "H -1.075 -1.280 3.396", "H -0.032 -3.346 2.814", "H 1.244 -1.605 3.831", "H 0.347 3.383 -1.740", "H -1.208 3.273 -1.270", "H -0.574 -2.297 -2.021", "H -0.881 -1.021 -2.884", "H 0.320 -2.330 0.180", "H 1.043 -3.365 -0.770", "H -0.572 1.431 -2.468", "H -1.520 1.060 -3.653"], "the products' complex": ["C -0.809 1.988 -2.733", "Si -1.329 1.121 -1.170", "C -0.490 1.822 0.334", "C -3.181 1.084 -0.986", "O 1.810 -1.168 1.961", "Si 2.038 0.080 2.951", "O -0.744 -0.483 -1.204", "N -1.257 -1.267 -2.303", "O 3.097 -3.446 2.223", "O -0.681 -1.874 1.276", "O 2.034 -0.831 -0.688", "H 0.287 1.968 -2.849", "H -1.262 1.523 -3.622", "H -1.130 3.043 -2.702", "H -0.768 1.265 1.243", "H -0.791 2.874 0.474", "H 0.606 1.792 0.232", "H -3.573 2.112 -0.904", "H -3.476 0.534 -0.077", "H -3.663 0.606 -1.853", "H 0.772 0.556 3.593", "H 2.974 -0.240 4.077", "H 2.622 1.276 2.263", "H -0.420 -1.619 -2.777", "H -1.683 -2.084 -1.856", "H 2.621 -2.564 2.130", "H 3.844 -3.388 1.609", "H 0.238 -1.622 1.573", "H -0.773 -1.412 0.419", "H 1.993 -0.942 0.303", "H 1.097 -0.707 -0.938"]}, "run_times": ["search by a learned potential (OrbMol-v2) plus a model of solvation (31 atoms): 806 s on 32 vCPUs (AMD EPYC).", "convergence of saddles, with the descents to their ends, by B3LYP-D4 in C-PCM water, in PySCF, 2 runs (31 atoms): 768 to 784 s each on 8 vCPUs (Intel Xeon).", "relaxation of the lowest candidates by B3LYP-D4 in C-PCM water, in PySCF, 3 runs (31 atoms): 494 to 514 s each on 8 vCPUs (AMD EPYC, Intel Xeon).", "vibrations by B3LYP-D4 in C-PCM water, in PySCF, 5 runs (31 atoms): 563 to 711 s each on 32 vCPUs (AMD EPYC, Intel Xeon).", "search by a learned potential (OrbMol-v2) plus a model of solvation, 3 runs (13 to 18 atoms): 185 to 223 s each on 16 vCPUs (AMD EPYC).", "relaxation of the lowest candidates by B3LYP-D4 in C-PCM water, in PySCF, 5 runs (5 to 18 atoms): 17 to 288 s each on 4 vCPUs (AMD EPYC).", "vibrations by B3LYP-D4 in C-PCM water, in PySCF, 2 runs (17 to 18 atoms): 121 to 165 s each on 16 vCPUs (AMD EPYC).", "vibrations by B3LYP-D4 in C-PCM water, in PySCF, 3 runs (5 to 13 atoms): 15 to 181 s each on 4 vCPUs (AMD EPYC).", "search by a learned potential (OrbMol-v2) plus a model of solvation, 2 runs (5 to 6 atoms): 18 to 72 s each on 4 vCPUs (AMD EPYC).", "def2-TZVPD single points in PySCF, in four functionals in SMD water, and in ωB97M-V also in C-PCM and a vacuum, 10 runs (5 to 31 atoms): 28 to 1,704 s each on 4 vCPUs (AMD EPYC, Intel Xeon)."]}